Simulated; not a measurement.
{"formula": "Ca8Cu2Zn", "space_group": "Cm", "property": "orbital make-up of the electronic states", "method": {"name": "r²SCAN, with Löwdin's projections of the states", "program": "our DFT code", "known_error": "In our tests on 61 crystals, our DFT code and VASP agreed within 0.05 eV on a centre and 1 point on a share nine times in ten, but another choice of orbitals often changes a share by 10 to 60% of itself, and typically moves a centre by 0.1 eV, or by 0.3 for an early metal's d and 0.7 for a metal's p."}, "notes": ["Our DFT code projects the states on free atoms' orbitals, made orthogonal by Löwdin's method, and our own script averages over energy, so counts and shares are approximate.", "A shell's centre is the mean energy of the middle 80% of its filled states, over all its element's atoms, and its marks are the means around their 10% and 90% points. Its count includes its share of the bonds, so a formally empty shell has one too.", "In our tests against measurement (in arXiv:1505.05245 and arXiv:2007.11150), r²SCAN put the d states of Zn and Cd 1.6 to 3.2 eV too high.", "Energies are from the Fermi level, and states are counted down to −12 eV, or −17 for Zn 3d. A shell may have gaps between its marks, so its centre is a mean and needn't be a level. Weight in a distant band can pull a mark far out, and the centre too.", "Densities of states are of both spins, and are converged to about 5%, except beside narrow peaks and in dips. Those at the Fermi level are averaged over about 0.1 eV, so beside a steep edge they take in its tail.", "The rest of the states lies in shells that aren't named, such as most elements' outer s, or in no orbital, as between the atoms. Most metals' empty p shells aren't projected on, so their neighbours' counts and shares take in part of that weight.", "The empty d shell of Ca is projected on for the shares, and not for the counts.", "The d shell of Ca is wide enough to take in part of the neighbours' states, so its weight at the Fermi level can be too high."], "values": {"filled_shells": {"Cu 3d": {"electrons_per_atom": 9.9, "centre_eV": -2.94, "lower_mark_eV": -3.0, "upper_mark_eV": -2.9}, "Zn 3d": {"electrons_per_atom": 10.0, "centre_eV": -7.14, "lower_mark_eV": -7.2, "upper_mark_eV": -7.1}}, "states_at_the_fermi_level_per_eV_per_atom": 0.74, "mean_states_per_eV_per_atom_in_ranges_from_the_fermi_level": {"−1.5 to 0 eV": 0.56, "−0.3 to 0 eV": 0.77, "0 to 0.3 eV": 0.75, "0 to 1.5 eV": 1.09}, "shares_at_the_fermi_level_percent": {"Ca 3d": 60, "Cu 3d": 1, "the rest": 39}, "states_at_the_fermi_level_per_eV_per_atom_of_its_element": {"Ca 3d": 0.61, "Cu 3d": 0.043, "Zn 3d": 0.004}}, "structure": {"cell": {"a": 9.11, "b": 13.352, "c": 6.069, "beta": 105.79}, "sites": [["Ca", "2a", 0, 0, 0], ["Ca", "2a", 0.2648, 0, 0.6192], ["Ca", "4b", 0.1286, 0.2711, 0.8045], ["Ca", "4b", 0.3314, 0.3687, 0.395], ["Ca", "4b", 0.4292, 0.1323, 0.2064], ["Cu", "4b", 0.133, 0.1862, 0.3134], ["Zn", "2a", 0.6322, 0, 0.9461]], "relaxed_in": "r²SCAN", "starting_structure": "a calculated one from the Alexandria database"}, "ground_state": {"method": "r²SCAN", "program": "our DFT code", "energy_above_hull_meV_per_atom": 93, "magnetic_order": "none"}, "notes_on_the_results": {"notes": ["Within 1.5 eV of the Fermi level the density of states, per eV and atom and averaged over about 0.1 eV, is highest (1.39) at +1.10 eV. Within 1.5 eV of the Fermi level it is lowest (0.35) at −1.35 eV."]}, "run_times": {"this_property": ["Our DFT code, r²SCAN single point with density of states, 2 runs (11 atoms, 150 k-points, 891-point k-mesh for the density of states): 62 to 97 s each on 16 vCPUs (AMD EPYC).", "Of these, the runs added for the analysis of the shells (methods run: r²SCAN) used 26 vCPU-minutes.", "Of these, the runs added for the analysis of the Fermi level (methods run: r²SCAN) used 17 vCPU-minutes.", "A calculation may also rest on runs that weren't added for it."]}}